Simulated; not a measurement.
{"formula": "HfMo2O8", "space_group": "P-31c", "property": "electronic permittivity and Born charges", "method": {"name": "HSE06 perturbation theory, with the ions held, on the structure from r²SCAN+rVV10", "program": "dft", "known_error": "In our tests of HSE06 on 19 crystals without moments, the electronic permittivity was typically 2% from the measured one, and at worst 35% too low."}, "notes": ["The indices and the reflectance, at normal incidence, hold well below the gap and above the vibrations, and the polarisability is by Clausius and Mossotti's relation. A single permittivity is a mean over directions, and the single index and the reflectance follow from the mean electronic permittivity. The principal indices are listed lowest first, and the birefringence is their spread.", "Tensors have x along a and y in the plane of a and b, and a Born tensor is that of the atom at its site's listed position, with a row for each direction of the field. An element's sites are numbered in the structure's order.", "The structure's stability wasn't tested in HSE06.", "The values leave out spin–orbit coupling.", "The remaining notes are on the crystal's structure and ground state.", "A real form can lie above another if it is made at high pressure or temperature. DFT can also misrank two forms, as r²SCAN puts rutile above anatase, and hcp Co above bcc.", "In a wide-gap oxide of Ti, V, Nb, Ta, Mo or W, the gap in r²SCAN+rVV10 is typically 0 to 15% below the measured edge of absorption, by our tests."], "values": {"electronic_permittivity": 3.59, "refractive_index": 1.89, "principal_refractive_indices": [1.825, 1.928, 1.928], "birefringence": 0.103, "reflectance_below_the_gap": 0.095, "electronic_polarisability_Å3_per_formula_unit": 18.4, "electronic_permittivity_tensor": [[3.72, 0, 0], [0, 3.72, 0], [0, 0, 3.33]], "born_charges_e": [{"site": "Hf1", "mean": 7.15, "tensor": [[7.7, -0.52, 0], [0.52, 7.7, 0], [0, 0, 6.04]]}, {"site": "Hf2", "mean": 7.23, "tensor": [[7.85, 0.27, 0], [-0.27, 7.85, 0], [0, 0, 5.98]]}, {"site": "Mo", "mean": 4.78, "tensor": [[5.17, -0.01, -0.11], [-0.04, 4.95, -0.14], [0.63, 0.34, 4.23]]}, {"site": "O1", "mean": -2.35, "tensor": [[-2.06, 1.72, 0.99], [1.58, -3.44, -1.52], [0.86, -1.2, -1.54]]}, {"site": "O2", "mean": -1.31, "tensor": [[-0.92, 0.04, -0.36], [0.04, -0.59, -0.22], [-0.52, -0.26, -2.44]]}, {"site": "O3", "mean": -2.39, "tensor": [[-2.03, -1.76, 0.72], [-1.75, -3.77, 1.23], [0.73, 1.14, -1.37]]}, {"site": "O4", "mean": -2.33, "tensor": [[-1.69, -1.25, 0.98], [-1.36, -3.43, 1.9], [0.71, 1.42, -1.88]]}]}, "structure": {"cell": {"a": 10.069, "c": 11.401}, "sites": [["Hf", "2b", 0, 0, 0], ["Hf", "4f", "1/3", "2/3", 0.0296], ["Mo", "12i", 0.0166, 0.3429, 0.6529], ["O", "12i", 0.0052, 0.1693, 0.1047], ["O", "12i", 0.0514, 0.3643, 0.8001], ["O", "12i", 0.1634, 0.4966, 0.1307], ["O", "12i", 0.1618, 0.5008, 0.5721]], "relaxed_in": "r²SCAN+rVV10", "starting_structure": "a calculated one from the Materials Project"}, "ground_state": {"method": "r²SCAN+rVV10", "program": "dft", "energy_above_hull_meV_per_atom": 22, "magnetic_order": "none"}, "notes_on_the_results": {"notes": ["The remaining notes are on the crystal's structure and ground state.", "The crystal lies 22 meV per atom above another structure of this formula, one from the Materials Project in space group C2/c."]}, "run_times": {"this_property": ["HSE06 single point (66 atoms, 3 k-points): 49 s on 16 vCPUs (AMD EPYC).", "HSE06 DFPT permittivity and Born charges with their ground state (66 atoms, 3 k-points): 16 min on 32 vCPUs (AMD EPYC).", "Together these used 8.9 vCPU-hours."]}}